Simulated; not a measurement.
{"formula": "LaFeSi", "space_group": "P4/nmm", "property": "altermagnetism and spin splitting", "method": {"name": "r²SCAN", "program": "dft", "known_error": "Its classing of a given order agreed with a second analysis for all 137 antiferromagnets in our tests, so it is as sure as the calculated order and structure."}, "notes": ["These values belong to the calculated collinear order, which may well not be the real one, and another order would have others.", "In the calculated order, spins are opposed in half of the Fe–Fe pairs at 2.96 Å and in all at 4.19 Å. The real crystal's pattern can be another.", "The remaining notes are on the crystal's structure and ground state.", "r²SCAN puts the magnetic metals Cr, Fe and Co too low in energy beside many of their compounds, so one that has been made can seem unstable, most of all where that element is among its competing phases.", "r²SCAN can give a metal moments that are too large, or that the real one lacks, and can choose the wrong order."], "caution": "The crystal's structure or ground state is in some doubt; see the notes after the results.", "structure": {"origin_choice": 2, "cell": {"a": 4.193, "c": 7.052}, "sites": [["La", "2c", 0.25, 0.25, 0.3192], ["Fe", "2a", 0.75, 0.25, 0], ["Si", "2c", 0.25, 0.25, 0.8273]], "relaxed_in": "r²SCAN", "starting_structure": "a calculated one from the Materials Project"}, "values": {"is_altermagnet": false, "largest_spin_moment_within_a_sphere_μB": 2.42}, "ground_state": {"method": "r²SCAN", "program": "dft", "energy_above_hull_meV_per_atom": 62, "magnetic_order": "antiferromagnetic"}, "notes_on_the_results": {"notes": ["It isn't an altermagnet, since a translation takes one spin's atoms to the other's, which makes the two spins' bands the same at every k-point. None of the orders that were searched is one.", "The remaining notes are on the crystal's structure and ground state.", "In its magnetic order, a distortion strains the crystal by up to 0.8%, which is averaged out in the structure that is given."]}}